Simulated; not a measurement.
{"formula": "CmH2At", "space_group": "R-3m", "property": "band gap", "method": {"name": "HSE06, without phonons or spin–orbit coupling, but for the values that name the coupling", "program": "dft", "known_error": "We have no test on such magnets, and in our tests on four magnetic dioxides of actinides HSE06 missed the measured gap by 0.3 eV on average."}, "notes": ["Whether the gap is direct is judged in the zone of the magnetic cell, which is twice as large as the crystal's primitive cell and folds its bands.", "That is with the moments along c, and is only an estimate, since a magnet's band edges may be other states in the two methods.", "The remaining notes are on the crystal's structure and ground state.", "Nearly all the compounds of At and Cm from which the hull is built are copies of like elements' compounds, so a missing competing phase is likelier than usual.", "Spin–orbit coupling, left out unless a result names it, is strong in At. In our r²SCAN tests it raised four astatides' formation energies by 0.2 eV per At atom, lowered KAtF₄'s by as much, and narrowed the astatides' gaps by up to 0.9 eV.", "r²SCAN+rVV10 can choose the wrong magnetic order, or give one to a crystal that really has none."], "values": {"band_gap_eV": 2.41, "gap_type": "indirect", "least_direct_gap_eV": 2.91, "band_gap_with_spin_orbit_eV": 1.96}, "structure": {"cell": {"a": 3.964, "c": 34.158}, "sites": [["Cm", "6c", 0, 0, 0.1197], ["H", "6c", 0, 0, 0.1863], ["H", "6c", 0, 0, 0.4573], ["At", "6c", 0, 0, 0.281]], "relaxed_in": "r²SCAN+rVV10", "starting_structure": "a guess, made by putting other elements into another crystal's structure, with its cell estimated from like compounds, by learned potentials and a fit to DFT's volumes"}, "ground_state": {"method": "r²SCAN+rVV10", "program": "dft", "energy_above_hull_meV_per_atom": 3, "band_gap_eV": 1.86, "band_gap_with_spin_orbit_eV": 1.42, "magnetic_order": "antiferromagnetic"}, "notes_on_the_results": {"notes": ["The gap with spin–orbit coupling is HSE06's, less the 0.45 eV that the coupling takes from the gap in r²SCAN+rVV10 on this structure."]}, "run_times": {"this_property": ["HSE06 single point with band energies (16 atoms, 36 k-points, bands at 8 k-points, spin-polarised): 15 min on 16 vCPUs (Intel Xeon)."]}}